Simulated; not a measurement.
{"formula": "Y4Fe3Al16", "space_group": "P4/mmm", "property": "magnetic ground state among collinear orders", "method": {"name": "r²SCAN", "program": "dft", "known_error": "On metals of V to Ni other than oxides and halides in our tests, it told rightly whether a magnet has a net moment or is an antiferromagnet in 82 of 96, made strong magnets' net moments 14% too large on average, and gave moments to 13 of 22 that have no magnetic order. Its competing phases and elements may have used any of our builds. Put on one zero, their energies agreed within 0.13 meV per atom in nine of ten, but about one magnetic run in fifty ended in another state."}, "notes": ["The moments are spins alone, and a site's is that within a sphere whose radius is about 0.4 of its atom's shortest bond.", "A label such as Fe1 counts that element's sites, in the structure's order.", "r²SCAN puts the magnetic metals Cr, Fe and Co too low in energy beside many of their compounds, so one that has been made can seem unstable, most of all where that element is among its competing phases.", "Plain r²SCAN's moments in the antiferromagnetic metals that we tested were about right where the measured ones are large, but 1 to 2 μB too high where those are about 2 μB or less. Plain r²SCAN also gives moments, small or large, to many metals that have no magnetic order."], "caution": "Some of these results are doubtful; see the notes after them.", "structure": {"cell": {"a": 6.045, "c": 11.198}, "sites": [["Y", "4i", 0, 0.5, 0.1902], ["Fe", "1a", 0, 0, 0], ["Fe", "2e", 0, 0.5, 0.5], ["Al", "2g", 0, 0, 0.2154], ["Al", "2h", 0.5, 0.5, 0.1943], ["Al", "4j", 0.2789, 0.2789, 0], ["Al", "8r", 0.2497, 0.2497, 0.384]], "relaxed_in": "r²SCAN", "starting_structure": "a calculated one from the Alexandria database"}, "values": {"magnetic_order": "antiferromagnetic", "kind_of_order_is_decided_in_this_method": true, "net_moment_μB_per_formula_unit": 0.0, "site_moments_μB": {"Fe1": [1.84, -1.84], "Fe2": [1.77, -1.77]}, "list_of_orders": [{"order": "the ground state's order (spins opposed in all of the Fe2–Fe2 pairs at 4.27 Å and half of the Fe1–Fe2 pairs at 6.36 Å)", "energy_meV_per_magnetic_atom": -63}, {"order": "spins opposed in none of the Fe2–Fe2 pairs at 4.27 Å and half of the Fe1–Fe2 pairs at 6.36 Å", "energy_meV_per_magnetic_atom": -1.0}, {"order": "parallel spins", "energy_meV_per_magnetic_atom": 0}]}, "ground_state": {"method": "r²SCAN", "program": "dft", "energy_above_hull_meV_per_atom": 44}, "notes_on_the_results": {"notes": ["By their coarse meshes of k-points, the list's energies can be several meV off.", "Spins are opposed in all of the Fe2–Fe2 pairs at 4.27 Å and in none of the Fe1–Fe1 pairs at 6.05 Å.", "This is the lowest state found from 12 collinear starts. The list's distances and energies, per Fe, are from rougher runs with fewer k-points, on the structure relaxed from parallel spins. With the two compared states relaxed and with the full k-points, this state lies 67 meV per Fe below parallel spins. The list leaves out further states, from +6.4 up."]}}